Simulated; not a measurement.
{"formula": "CsNaB2Br8", "space_group": "P-3", "property": "Bader charges", "method": {"name": "r²SCAN+rVV10, with Bader's analysis of the density", "program": "our DFT code", "known_error": "In our tests on over 100 crystals, our DFT code's and VASP's mean charges of an element differed by 0.01 e in the median, and by about 0.3 e at most, in perchlorates, where our DFT code's match a calculation with all the electrons."}, "notes": ["A Bader charge is not an oxidation state: in a salt it's usually smaller, and in an alloy it also counts how the atoms share the space.", "Our own script averages the atoms' charges, and gives any maximum of the density on a bond between two like atoms of a non-metal or metalloid to those atoms.", "The remaining notes are on the crystal's structure and ground state.", "The gap of a halide in r²SCAN+rVV10 is typically 25 to 35% too narrow, by our tests."], "values": {"mean_charges_e": {"Cs": 0.86, "Na": 0.88, "B": 1.52, "Br": -0.6}, "mean_basin_volumes_Å3": {"Cs": 37.0, "Na": 10.0, "B": 4.5, "Br": 36.2}}, "structure": {"cell": {"a": 6.465, "c": 9.554}, "sites": [["Cs", "1a", 0, 0, 0], ["Na", "1b", 0, 0, 0.5], ["B", "2d", "1/3", "2/3", 0.2449], ["Br", "2d", "1/3", "2/3", 0.0338], ["Br", "6g", 0.0249, 0.3814, 0.3134]], "relaxed_in": "r²SCAN+rVV10", "starting_structure": "a calculated one from the Alexandria database"}, "ground_state": {"method": "r²SCAN+rVV10", "program": "our DFT code", "energy_above_hull_meV_per_atom": 5, "magnetic_order": "none"}, "run_times": {"this_property": ["Our DFT code, r²SCAN+rVV10 single point with Bader charges (12 atoms, 150 k-points): 11 s on 16 vCPUs (Intel Xeon)."]}}